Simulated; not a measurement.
{"formula": "C6H4BF3N2Se", "space_group": "P-1", "property": "Bader charges", "method": {"name": "r²SCAN+rVV10, with Bader's analysis of the density", "program": "our DFT code", "known_error": "In our tests on over 100 crystals, our DFT code's and VASP's mean charges of an element differed by 0.01 e in the median, and by about 0.3 e at most, in perchlorates, where our DFT code's match a calculation with all the electrons."}, "notes": ["Sites are numbered by element in the order of the structure's list, and are given only where an element's atoms differ by 0.05 e or more.", "A Bader charge is not an oxidation state: in a salt it's usually smaller, and in an alloy it also counts how the atoms share the space.", "Our own script averages the atoms' charges, and gives any maximum of the density on a bond between two like atoms of a non-metal or metalloid to those atoms.", "The remaining notes are on the crystal's structure and ground state.", "In a crystal of molecules, the gap in r²SCAN+rVV10 was typically 35 to 45% narrower than by G₀W₀ in our tests."], "structure": {"cell": {"a": 6.197, "b": 7.991, "c": 8.552, "alpha": 97.97, "beta": 107.63, "gamma": 104.06}, "sites": [["C", "2i", 0.0346, 0.33, 0.3277], ["C", "2i", 0.0832, 0.676, 0.8442], ["C", "2i", 0.0976, 0.7552, 0.5768], ["C", "2i", 0.3218, 0.7604, 0.9131], ["C", "2i", 0.344, 0.8413, 0.6519], ["C", "2i", 0.4516, 0.8411, 0.8172], ["H", "2i", 0.017, 0.3841, 0.0835], ["H", "2i", 0.3586, 0.0968, 0.1227], ["H", "2i", 0.416, 0.7672, 0.044], ["H", "2i", 0.444, 0.9029, 0.5803], ["B", "2i", 0.0375, 0.8121, 0.2726], ["N", "2i", 0.0381, 0.26, 0.5818], ["N", "2i", 0.2649, 0.4099, 0.4111], ["Se", "2i", 0.3439, 0.3828, 0.6207], ["F", "2i", 0.1335, 0.9945, 0.325], ["F", "2i", 0.1702, 0.2389, 0.8672], ["F", "2i", 0.2042, 0.7351, 0.2445]], "relaxed_in": "r²SCAN+rVV10", "starting_structure": "a measured one from the Crystallography Open Database"}, "values": {"mean_charges_e": {"C": 0.18, "H": 0.1, "B": 2.48, "N": -1.29, "Se": 1.2, "F": -0.86}, "charges_of_unlike_sites_e": {"C1": 0.57, "C2": 0.0, "C3": 0.53, "C4": -0.02, "C5": 0.0, "C6": -0.02, "N1": -1.43, "N2": -1.15}, "mean_basin_volumes_Å3": {"C": 10.3, "H": 6.1, "B": 1.1, "N": 13.3, "Se": 23.1, "F": 16.1}}, "ground_state": {"method": "r²SCAN+rVV10", "program": "our DFT code", "energy_above_hull_meV_per_atom": 264, "magnetic_order": "none"}, "notes_on_the_results": {"notes": ["The basins leave out 3% of the cell, where the density is under 0.001 electrons per bohr³."]}, "run_times": {"this_property": ["Our DFT code, r²SCAN+rVV10 single point with Bader charges (34 atoms, 120 k-points): 33 s on 16 vCPUs (AMD EPYC)."]}}